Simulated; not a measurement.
{"material": "amorphous Si₆₅Ca₂₄Al₁₁ oxynitride with 37% N", "family": "silicate glasses and oxynitrides", "design": {"base": "Si", "second": "Al", "second_percent": 11, "third": "Ca", "third_percent": 24, "fourth": null, "fourth_percent": 0, "nitrogen": 37}, "nominal_atomic_percent": {"Al": 4.51, "Ca": 9.84, "N": 21.83, "O": 37.17, "Si": 26.65}, "method": "The learned potential PET-MAD-S 1.6 cooled 6 melts of about 100 atoms (starting temperature 3800 to 4300 K) at 84 to 94 K/ps, with its pressure corrected to DFT's, to 45% of their starting temperature, and then to 300 K in a few ps. r²SCAN+rVV10 then relaxed each glass's atoms and volume at 0 K. Springs kept the hot anions from pairing. So fast a quench leaves more disorder than a real glass has, and the composition may really crystallise or unmix. VASP then calculated the cells in r²SCAN+rVV10 at one k-point, without spin. A learned potential proposes how the ions follow a strain or a field, and directions in which it slides are pinned. That can leave one cell's modulus a fifth too high. The moduli are Voigt's averages, an upper bound. Neighbours are counted within 1.32 times the cation's usual distance to its three nearest anions, and their means are over the cations. The mean bond length averages each kind of bond's median. The formation energy is from the elements' crystals and molecules, with no correction. The electrons' responses are plain r²SCAN's. The spectrum is of independent electrons on a finer mesh, with the empty bands raised by HSE06's shift. Tauc's line is fitted where α is 30,000 to 200,000 per cm, and no gap is given where it ends well below the cells' lowest transitions. The index is at 633 nm, from ε∞ in a finite field, with that spectrum's dispersion.", "check_against_measurements": {"summary": "Against measurements on dense films and bulk glasses of oxides and oxynitrides, this method's mean error, and its root-mean-square error in a change, were: density 1% low and 5% (45 cases); Young's modulus 18% low and 21% (29 cases); index 1% high and 3% (34 cases); dielectric constant κ 3% low and 37% (76 cases); Tauc gap 13% low and 23% (31 cases, and 1 with no value). Over amorphous materials of all sorts, they were 1% high and 2% for 50 bond lengths, and 1% high and 13% for 53 coordination numbers. No formation energy or thermal conductivity was compared.", "properties": {"density": {"bar": "met", "least_change_taken_as_resolved": "12%"}, "Young's modulus": {"bar": "missed, with an error in a change of 21% (23% among films), against a bar of 11% and 64% for predicting no change", "least_change_taken_as_resolved": "26%"}, "refractive index": {"bar": "missed, with an error in a change of 4.1% among films, against a bar of 3.5% and 19% for predicting no change", "least_change_taken_as_resolved": "7%"}, "dielectric constant κ": {"bar": "missed, with an error in a change of 37% (45% among films), against a bar of 15% and 90% for predicting no change", "least_change_taken_as_resolved": "57%"}, "Tauc gap": {"bar": "missed, with an error in a change of 23%, against a bar of 9% and 39% for predicting no change", "least_change_taken_as_resolved": "26%"}, "mean bond length": {"bar": "missed, with an error in a change of 2.7% among films, against a bar of 2% and 22% for predicting no change", "least_change_taken_as_resolved": "4%"}, "mean coordination number": {"bar": "missed, with an error in a change of 13% (15% among films), against a bar of 10% and 69% for predicting no change", "least_change_taken_as_resolved": "17%"}}}, "density_g_per_cm3": {"mean": 2.874, "standard_error": 0.03, "cells": 6}, "youngs_modulus_gpa": {"mean": 124.261, "standard_error": 6.353, "cells": 6}, "refractive_index": {"mean": 1.766, "standard_error": 0.003, "cells": 4}, "static_dielectric_constant": {"mean": 8.552, "standard_error": 0.24, "cells": 4}, "tauc_gap_ev": {"mean": 5.325, "standard_error": 0.124, "cells": 4}, "mean_coordination": {"mean": 4.634, "standard_error": 0.013, "cells": 6}, "mean_bond_length_angstrom": {"mean": 1.965, "standard_error": 0.005, "cells": 6}, "formation_energy_ev_per_atom": {"mean": -2.378, "standard_error": 0.005, "cells": 6}, "neighbours": {"Al": {"N": {"number": 1.741, "median_distance_angstrom": 1.883}, "O": {"number": 2.444, "median_distance_angstrom": 1.797}}, "Ca": {"N": {"number": 2.017, "median_distance_angstrom": 2.524}, "O": {"number": 4.525, "median_distance_angstrom": 2.458}}, "N": {"Al": {"number": 0.359, "median_distance_angstrom": 1.883}, "Ca": {"number": 0.908, "median_distance_angstrom": 2.524}, "Si": {"number": 2.229, "median_distance_angstrom": 1.711}}, "O": {"Al": {"number": 0.296, "median_distance_angstrom": 1.797}, "Ca": {"number": 1.197, "median_distance_angstrom": 2.458}, "Si": {"number": 1.565, "median_distance_angstrom": 1.654}}, "Si": {"N": {"number": 1.825, "median_distance_angstrom": 1.711}, "O": {"number": 2.181, "median_distance_angstrom": 1.654}}}, "spectrum": {"note": "Near and below the gap it includes the defect states that so fast a quench leaves.", "photon_energy_ev": [4.3, 4.8, 5.3, 5.8, 6.3, 6.8, 7.3, 7.8, 8.3], "epsilon_2": [0.002, 0.013, 0.044, 0.132, 0.333, 0.629, 1.174, 1.664, 2.196]}, "notes_on_the_results": {"remarks": ["HSE06's highest filled and lowest empty levels at Γ, which may be a defect's, lie 4.68, 4.50, 4.80, 4.19 eV apart in the cells. It puts the six levels on each side of the gap 1.03 eV further apart, on average, than r²SCAN does.", "Tauc's line is fitted to the cells' mean r²SCAN spectrum of independent electrons, raised by that much, where α is 30,000 to 200,000 cm⁻¹. α first reaches 10,000 cm⁻¹ at 5.55 eV and 100,000 cm⁻¹ at 6.80 eV.", "The cells' own indices are 1.766, 1.774, 1.762, 1.759, and those cells' mean density is 2.861 g/cm³."]}, "run_times": ["melt and quench on the learned potential PET-MAD-S 1.6 (with VASP's single points, to correct its pressure), 6 runs (97 to 105 atoms): 6,339 to 7,183 s each on 4 vCPUs (AMD EPYC).", "r²SCAN+rVV10 relaxation in VASP, 6 runs (97 to 105 atoms): 222 to 862 s each on 16 vCPUs (AMD EPYC).", "r²SCAN response to a field in VASP, 4 runs (97 to 100 atoms): 1,238 to 1,525 s each on 16 vCPUs (AMD EPYC).", "r²SCAN+rVV10 force constants in VASP, 4 runs (97 to 100 atoms): 597 to 693 s each on 16 vCPUs (AMD EPYC).", "r²SCAN+rVV10 elastic constants in VASP, 6 runs (97 to 105 atoms): 433 to 1,374 s each on 16 vCPUs (AMD EPYC, Intel Xeon).", "HSE06 levels in VASP, 4 runs (97 to 100 atoms): 111 to 212 s each on 16 vCPUs (AMD EPYC).", "r²SCAN optical spectrum in VASP, 4 runs (97 to 100 atoms): 515 to 1,056 s each on 16 vCPUs (AMD EPYC, Intel Xeon)."]}